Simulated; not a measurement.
{"series": "Core levels after adsorption of OHx on bare W(110)", "what_changes": "the number of H", "about": "These values are gathered from the members' own records, and the series may have further members that aren't given here. A pair of members is compared in the methods that have both. The methods disagree on it if two put it in opposite orders, each by more than any stated margin, and it's otherwise too close to tell if one is within that margin. Signs are counted likewise. A percentage is null where the mean size is within the margin. Agreement between methods doesn't show that they're right.", "quantities": [{"quantity": "O 1s binding energy from the Fermi level, in eV", "methods_and_checks": ["Plane-wave PAW DFT in VASP 6.6.1, as the difference of total energies with and without a core hole, corrected on a surface for the hole's periodic images. Each functional takes the same structure, which r²SCAN+rVV10 in our DFT code relaxed, mostly from a learned potential's proposal. Each element's binding energies are tied to one measured line, so the functionals' agreement on their size shows little, and it's their changes between members that test them. The runs have a frozen core, and on our test molecules r²SCAN's 2p shifts of Al, Si, P and S were on average 6 to 7% larger than all-electron PySCF's, by up to 0.6 eV, and some metals' were off by as large a share or more. A small shift whose initial- and final-state parts nearly cancel can be off by a larger one. A member with unlike atoms of an element gives the sort that its note names. Unless the quantity names an element, that atom can be of another element from one member to the next, as the one that binds comes first. Outside metals each face has its own zero, its vacuum level, so a change of binding energy between faces includes that of their potentials, and spectra wouldn't show it as it stands. Members can differ in their site and coverage, and their own records have the known errors."], "members": [{"member": "O", "note": "1s of O, bonded to 3 W of the surface; its sort is unchecked against measurements", "r²SCAN": 530.54, "RPBE": 530.62, "PBEsol": 530.8}, {"member": "OH", "note": "1s of O in OH, bonded to H, and to 3 W of the surface; its sort is unchecked against measurements", "r²SCAN": 532.71, "RPBE": 532.68, "PBEsol": 532.82}, {"member": "H2O", "note": "1s of O in H2O, bonded to 2 H, and to W of the surface; its sort is unchecked against measurements", "r²SCAN": 533.73, "RPBE": 533.66, "PBEsol": 533.67}], "agreement": {"margin": 0.1, "all methods": {"on_each_member's_sign": {"agree": 3, "disagree": 0}, "on_each_pair's_order": {"agree": 3, "disagree": 0}}, "RPBE against r²SCAN": {"on_each_member's_sign": {"agree": 3, "disagree": 0}, "on_each_pair's_order": {"agree": 3, "disagree": 0}, "mean_difference": -0.00667, "mean_absolute_difference_as_percent_of_the_mean_size": 0.0, "mean_absolute_difference_in_changes_between_members_as_percent_of_their_mean_size": 4.7}, "PBEsol against r²SCAN": {"on_each_member's_sign": {"agree": 3, "disagree": 0}, "on_each_pair's_order": {"agree": 3, "disagree": 0}, "mean_difference": 0.103, "mean_absolute_difference_as_percent_of_the_mean_size": 0.0, "mean_absolute_difference_in_changes_between_members_as_percent_of_their_mean_size": 10.0}}}, {"quantity": "shift from the substrate's own line, of a surface atom that the species has changed, in eV", "methods_and_checks": ["Plane-wave PAW DFT in VASP 6.6.1, as the difference of total energies with and without a core hole, corrected on a surface for the hole's periodic images. Each functional takes the same structure, which r²SCAN+rVV10 in our DFT code relaxed, mostly from a learned potential's proposal. Each element's binding energies are tied to one measured line, so the functionals' agreement on their size shows little, and it's their changes between members that test them. The runs have a frozen core, and on our test molecules r²SCAN's 2p shifts of Al, Si, P and S were on average 6 to 7% larger than all-electron PySCF's, by up to 0.6 eV, and some metals' were off by as large a share or more. A small shift whose initial- and final-state parts nearly cancel can be off by a larger one. A member with unlike atoms of an element gives the sort that its note names. Unless the quantity names an element, that atom can be of another element from one member to the next, as the one that binds comes first. Outside metals each face has its own zero, its vacuum level, so a change of binding energy between faces includes that of their potentials, and spectra wouldn't show it as it stands. Members can differ in their site and coverage, and their own records have the known errors."], "members": [{"member": "O", "note": "4f7/2 of surface W bonded to 10 W, and to O of the species; its sort is unchecked against measurements", "r²SCAN": 0.11, "RPBE": 0.09, "PBEsol": 0.1}, {"member": "OH", "note": "4f7/2 of surface W bonded to 10 W, and to O of the species; its sort is unchecked against measurements", "r²SCAN": -0.03, "RPBE": -0.03, "PBEsol": -0.02}, {"member": "H2O", "note": "4f7/2 of surface W bonded to 10 W, and to O of the species; its sort is unchecked against measurements", "r²SCAN": 0.01, "RPBE": 0.0, "PBEsol": 0.01}], "agreement": {"margin": 0.1, "all methods": {"on_each_member's_sign": {"agree": 0, "disagree": 0, "too_close_to_tell": 3}, "on_each_pair's_order": {"agree": 1, "disagree": 0, "too_close_to_tell": 2}}, "RPBE against r²SCAN": {"on_each_member's_sign": {"agree": 0, "disagree": 0, "too_close_to_tell": 3}, "on_each_pair's_order": {"agree": 1, "disagree": 0, "too_close_to_tell": 2}, "mean_difference": -0.01, "mean_absolute_difference_as_percent_of_the_mean_size": null, "mean_absolute_difference_in_changes_between_members_as_percent_of_their_mean_size": null}, "PBEsol against r²SCAN": {"on_each_member's_sign": {"agree": 0, "disagree": 0, "too_close_to_tell": 3}, "on_each_pair's_order": {"agree": 1, "disagree": 0, "too_close_to_tell": 2}, "mean_difference": 0.0, "mean_absolute_difference_as_percent_of_the_mean_size": null, "mean_absolute_difference_in_changes_between_members_as_percent_of_their_mean_size": null}}}]}